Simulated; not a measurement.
{"formula": "Cu3SnF8", "space_group": "C222", "property": "surface energy and work function", "of": {"face": "(0 0 1)", "termination": "half a plane of CuF2, with Cu at 1.42 Å beneath it as cut"}, "method": {"name": "r²SCAN on a slab", "program": "dft", "known_error": "In our r²SCAN tests on four faces of Fe and Ni, work functions were 0.25 to 1.0 eV too low, and Fe's mean surface energy matched measurement; other magnets' are untested."}, "notes": ["The slab was started in the crystal's magnetic order, and no other was tried at the face.", "The surface stress is rough: in our test on one face of a metal, it went from 0.8 to 1.9 N/m with the mesh and the thickness.", "The moments are sizes, for each element's outermost atoms, however deep those lie. Each is within a sphere whose radius is about 0.4 of its atom's shortest bond, so a change in that bond at the face changes the value by that alone.", "The cut leaves half of one plane on each side, and a face that ends in a whole plane can have very different values.", "The cut breaks 14.9 Cu–F (2.04 to 2.24 Å) bonds per nm², for the two new faces together.", "The slab is bare and stoichiometric. A learned potential (PET-OMat) chose its cut and starting positions, from which r²SCAN relaxed it, with its middle held. A reconstruction may have been missed, and no other thickness was tried.", "The values leave out spin–orbit coupling.", "The remaining notes are on the crystal's structure and ground state.", "Without a U, r²SCAN can turn an insulating oxide or halide with moments into a metal.", "r²SCAN can give a metal moments that are too large, or that the real one lacks, and can choose the wrong order."], "caution": "Some of these results are doubtful; see the notes after them.", "structure": {"cell": {"a": 5.421, "b": 9.894, "c": 6.408}, "sites": [["Cu", "2a", 0, 0, 0], ["Cu", "4k", 0.25, 0.25, 0.7779], ["Sn", "2d", 0, 0, 0.5], ["F", "4g", 0, 0.1959, 0], ["F", "4h", 0, 0.2025, 0.5], ["F", "8l", 0.2506, 0.4827, 0.7221]], "relaxed_in": "r²SCAN", "starting_structure": "a calculated one from the Alexandria database", "slab": {"atoms": 48, "thickness_A": 12.8, "surface_cell": {"a": 5.42, "b": 9.89, "gamma": 90.0}}}, "values": {"surface_energy_J_per_m2": null, "work_function_eV": 5.18, "tensile_surface_stress_averaged_over_directions_N_per_m": 0.4, "outer_atoms_move_out_from_slab_middle_A": {"Cu": -0.03, "F": 0.17}, "moment_within_spheres_of_topmost_atoms_μB": {"Cu": 0.37}, "their_moment_within_spheres_in_the_crystal_μB": {"Cu": 0.36}}, "ground_state": {"method": "r²SCAN", "program": "dft", "energy_above_hull_meV_per_atom": 154, "magnetic_order": "ferromagnetic", "kind_of_order_is_decided_in_this_method": false}, "notes_on_the_results": {"notes": ["Relaxed in a learned potential, the crystal would itself distort in this face's cell. That may have lowered the surface energy by up to 0.09 J/m², so it isn't given as a value. The slab's free planes may have distorted too, so its other values are less sure.", "Relaxing moves Cu atoms by up to 1.1 Å, so the values are of a face that has rearranged, and may no longer end as it was cut.", "The atoms of so soft a crystal can stay where the learned potential left them, with forces under the limit, so the outer atoms' moves are unsure.", "The remaining notes are on the crystal's structure and ground state.", "The magnetic order is undecided, since the lowest states are too close to rank with confidence."]}, "run_times": {"this_property": ["The learned potential PET-OMat, first guess at the structure, which DFT may not use (12 atoms): 13 s on 4 vCPUs (AMD EPYC).", "The learned potential PET-OMat, screening and relaxations of candidate slabs, 3 runs (at most 96 atoms): from 2.3 min (1 face) to 11 min (13 faces) on 16 vCPUs (AMD EPYC), summing to 16 min.", "r²SCAN relaxation in a fixed cell, 5 runs (spin-polarised, cell with vacuum): from 2.9 min (60 atoms, 20 k-points, 6 steps) to 7.3 min (72 atoms, 21 k-points, 7 steps) on 16 vCPUs, summing to 24 min.", "r²SCAN single point, 9 runs (spin-polarised): from 69 s (24 atoms, 660 k-points) to 6.3 min (72 atoms, 50 k-points, cell with vacuum) on 16 vCPUs, summing to 27 min.", "Together these used 18 vCPU-hours.", "These runs were for 5 cuts of its faces together."]}}